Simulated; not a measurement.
{"material": "Fm-3m NbC(100) on P2₁/m MoTe₂(001)", "family": "joints between two conductors", "design": {"substrate": "MoTe2 P2_1/m", "film": "NbC", "fit": 1}, "method": "One abrupt interface between two stoichiometric slabs in vacuum, at 0 K, with the film strained to the substrate. Indices are on the axes of each space group's standard setting. Each crystal was relaxed beforehand in r²SCAN+rVV10 in VASP. The learned potential PET-MAD ranked its faces and endings, and with D3 chose the arrangement, and but for magnetic metals and some other magnets set the film's thinning and inner displacements and each slab's far face, which DFT holds as they are. r²SCAN+rVV10 in our DFT code (PAW, 480 eV, dipole correction) relaxed up to 6 Å on each side of the interface, and the same atoms of each slab alone, for up to three pairs of endings. The values are those of the pair with the highest work of separation less the cost of its two cuts, which is the potential's less what the bare slabs gain in DFT.", "check_against_measurements": {"summary": "The works were compared with published values for 30 pairs. The 6 pairs of solid elements, whose values rest on estimated surface energies, were 0.27 J/m² off (root mean square), but the 24 of a metal on a carbide, nitride or boride, mostly measured as liquid drops and then raised by 28% (the median by which the solid metals' calculated surface energies exceed their liquids' measured surface tensions), were 1.3 J/m² too high on average, and their differences hardly beat predicting none (1.15 against 1.26 J/m²). The work functions of 41 faces, nearly all of elements, were 0.31 eV off, and 0.11 eV too low on average. Works between other compounds, and the distance, are unchecked. About a fifth of the library was added after this comparison: most of its magnets, ordered alloys and semimetals, every crystal of over 24 atoms, and those with Pr, Nd or a noble gas.", "properties": {"work of separation": {"bar": "missed, with an error in a change of 1.18 J/m², against a bar of 0.45 and 1.44 for predicting no change", "least_change_taken_as_resolved": "1.45 J/m²"}, "contact potential": {"bar": "missed, with an error in a change of 0.41 eV, against a bar of 0.30 and 0.82 for predicting no change", "least_change_taken_as_resolved": "0.45 eV"}}}, "warnings": ["Nothing tests how far the two crystals would react in time, or whether this interface could be grown. Other faces, endings or oxygen contents can give very different values."], "caution": "Some of these results are doubtful; see the notes after them.", "substrate": {"formula": "MoTe2", "space_group": "P2_1/m", "lattice_lengths_A": [6.331, 3.497, 14.167], "face": "(001)", "cells_in_the_ending": 1, "outer_planes_before_relaxing": "Te, Te at 0.6 Å, Mo₂ at 2.1 Å", "on_the_relaxed_bare_face": "each element's outermost atom lies at a depth of 0.0 Å for Te and 1.9 Å for Mo", "bare_work_function_eV": 4.77}, "film": {"formula": "NbC", "space_group": "Fm-3m", "lattice_lengths_A": [4.475, 4.475, 4.475], "face": "(100)", "cells_in_the_ending": 1, "outer_planes_before_relaxing": "NbC, NbC at 2.2 Å", "on_the_relaxed_bare_face": "each element's outermost atom lies at a depth of 0.0 Å for C and 0.2 Å for Nb", "note": "The lattice lengths are the unstrained crystal's, and the bare levels the strained film's.", "bare_work_function_eV": 3.68}, "fit": "9 cells of NbC(100) on 4 of MoTe₂(001), with [01-3] along [010], in 88.6 Å² and 156 atoms; the film is strained by +1.9% and −3.6% in the plane and +0.4% along its normal", "values": {"work_of_separation_J_per_m2": 0.86, "shortest_distance_across_A": 2.9, "contact_potential_eV": -1.09}, "standard_errors": {}, "definitions": {"work_of_separation_J_per_m2": "The energy to part the interface into two relaxed slabs, with the film still strained.", "shortest_distance_across_A": "The shortest distance between an atom of the substrate and one of the film.", "contact_potential_eV": "The film's work function less the substrate's, on the bare faces that join."}, "search": ["the learned potential PET-MAD, with D3's dispersion, relaxed 32 placings of 2 pairs of endings, and has a work of separation of 0.86 J/m² for this one", "MoTe₂ ends, before relaxing and in one cell of its face, in Te, Te at 0.6 Å, Mo₂ at 2.1 Å", "NbC ends, before relaxing and in one cell of its face, in NbC, NbC at 2.2 Å"], "other_endings": ["in the same DFT with MoTe₂ ending in another arrangement of the same planes, which ranks 0.00 J/m² behind: contact potential −1.09 eV and work of separation 0.86 J/m², with a bare work function of 4.77 eV for MoTe₂ and Nb–Te nearest across (its joined cell's furthest atom, of Te, moved 1.00 Å)", "another pair of endings ties with the first, in this ranking or in the potential's alone, so its values could have come first"], "bonding": "shortest distance across 2.90 Å (Nb–Te, the film's atom first); contacts within 1.17 times their covalent radii and 0.7 Å of both atoms' shortest: Nb–Te 7.9 per nm² at 2.90–3.44 Å", "structure": {"cell_A": [[-6.995, 0.0, 0.0], [-3.497, -12.662, 0.0], [0.0, 0.0, 38.4]], "symbols": "Te Te Mo Mo Te Te Te Te Mo Mo Te Te Te Te Mo Mo Te Te Te Te Mo Mo Te Te Te Te Mo Mo Te Te Te Te Mo Mo Te Te Te Te Mo Mo Te Te Te Te Mo Mo Te Te Nb C Nb C Nb C Nb C Nb C Nb C Nb C Nb C Nb C Nb C Nb C Nb C Nb C Nb C Nb C Nb C Nb C Nb C Nb C Nb C Nb C Nb C Nb C Nb C Nb C Nb C Nb C Nb C Nb C Nb C Nb C Nb C Nb C Nb C Nb C Nb C Nb C Nb C Nb C Nb C Nb C Nb C Nb C Nb C Nb C Nb C Nb C Nb C Nb C Nb C Nb C Nb C Nb C Nb C", "substrate_atoms": 48, "positions_from_the_learned_potential_A": [[-6.12, -1.29, 6.63], [-4.37, -4.43, 7.2], [-4.37, -1.95, 8.58], [-6.12, -6.0, 8.78], [-6.12, -3.53, 10.13], [-4.37, -0.33, 10.73], [-4.37, -2.83, 13.66], [-9.6, -12.37, 14.24], [-6.17, -2.19, 15.59], [-4.26, -4.51, 15.72], [-4.34, -0.66, 17.1], [-6.12, -3.97, 17.59], [-2.62, -1.29, 6.63], [-7.87, -4.43, 7.2], [-0.87, -1.95, 8.58], [-2.62, -6.0, 8.78], [-2.62, -3.53, 10.13], [-0.87, -0.33, 10.73], [-0.85, -2.88, 13.6], [-6.1, -12.38, 14.13], [-2.55, -2.15, 15.55], [-7.96, -4.55, 15.7], [-0.87, -0.63, 17.2], [-2.59, -3.77, 17.67], [-6.12, -7.62, 6.63], [-4.37, -10.76, 7.2], [-4.37, -8.29, 8.58], [-6.12, -12.33, 8.78], [-6.12, -9.86, 10.13], [-4.37, -6.66, 10.73], [-4.36, -9.22, 13.59], [-6.1, -6.02, 14.19], [-6.06, -8.48, 15.54], [-4.44, -10.85, 15.72], [-4.31, -6.94, 17.14], [-6.06, -10.06, 17.68], [-2.62, -7.62, 6.63], [-7.87, -10.76, 7.2], [-7.87, -8.29, 8.58], [-9.62, -12.33, 8.78], [-9.62, -9.86, 10.13], [-7.87, -6.66, 10.73], [-7.86, -9.2, 13.65], [-2.63, -6.07, 14.13], [-2.66, -8.52, 15.56], [-7.74, -10.85, 15.74], [-7.89, -7.02, 17.13], [-9.6, -10.24, 17.61], [-9.2, -12.59, 31.55], [-7.07, -11.89, 31.77], [-7.07, -11.89, 29.42], [-9.2, -12.59, 29.48], [-9.2, -12.59, 27.22], [-7.07, -11.89, 27.22], [-7.07, -11.89, 24.92], [-9.21, -12.6, 24.98], [-9.24, -12.58, 22.74], [-7.07, -11.9, 22.7], [-7.08, -11.91, 20.63], [-9.2, -12.59, 20.41], [-7.26, -2.75, 31.55], [-5.12, -2.04, 31.77], [-5.12, -2.04, 29.42], [-7.26, -2.75, 29.48], [-7.26, -2.75, 27.22], [-5.12, -2.04, 27.22], [-5.13, -2.04, 24.92], [-7.26, -2.75, 24.98], [-7.29, -2.75, 22.74], [-5.13, -2.04, 22.7], [-5.12, -2.02, 20.62], [-7.26, -2.74, 20.43], [-2.99, -1.34, 31.55], [-0.85, -0.64, 31.77], [-0.85, -0.64, 29.42], [-2.99, -1.34, 29.48], [-2.99, -1.34, 27.22], [-0.85, -0.64, 27.22], [-0.85, -0.63, 24.93], [-2.99, -1.34, 24.98], [-2.96, -1.35, 22.74], [-0.85, -0.64, 22.7], [-0.86, -0.64, 20.55], [-3.0, -1.34, 20.41], [-1.82, -5.56, 31.55], [-6.68, -4.86, 31.77], [-6.68, -4.86, 29.42], [-1.82, -5.56, 29.48], [-1.82, -5.56, 27.22], [-6.68, -4.86, 27.22], [-6.68, -4.85, 24.92], [-1.83, -5.56, 24.98], [-1.82, -5.55, 22.73], [-6.67, -4.85, 22.7], [-6.66, -4.83, 20.6], [-1.82, -5.56, 20.41], [-4.54, -4.15, 31.55], [-2.4, -3.45, 31.77], [-2.4, -3.45, 29.42], [-4.54, -4.15, 29.48], [-4.54, -4.15, 27.22], [-2.4, -3.45, 27.22], [-2.41, -3.45, 24.94], [-4.55, -4.15, 24.99], [-4.53, -4.16, 22.75], [-2.41, -3.46, 22.72], [-2.42, -3.46, 20.58], [-4.54, -4.15, 20.46], [-3.38, -8.37, 31.55], [-8.23, -7.67, 31.77], [-8.23, -7.67, 29.42], [-3.38, -8.37, 29.48], [-3.38, -8.37, 27.22], [-8.23, -7.67, 27.22], [-8.23, -7.67, 24.92], [-3.38, -8.37, 24.98], [-3.38, -8.38, 22.73], [-8.24, -7.67, 22.68], [-8.22, -7.63, 20.56], [-3.38, -8.37, 20.41], [-6.1, -6.97, 31.55], [-3.96, -6.26, 31.77], [-3.96, -6.26, 29.42], [-6.1, -6.97, 29.48], [-6.1, -6.97, 27.22], [-3.96, -6.26, 27.22], [-3.97, -6.26, 24.92], [-6.1, -6.97, 24.98], [-6.11, -6.97, 22.73], [-3.96, -6.27, 22.68], [-3.98, -6.3, 20.57], [-6.1, -6.97, 20.39], [-4.93, -11.19, 31.55], [-9.79, -10.48, 31.77], [-9.79, -10.48, 29.42], [-4.93, -11.19, 29.48], [-4.93, -11.19, 27.22], [-9.79, -10.48, 27.22], [-9.79, -10.48, 24.94], [-4.94, -11.19, 24.99], [-4.91, -11.19, 22.74], [-9.79, -10.48, 22.72], [-9.78, -10.47, 20.58], [-4.94, -11.2, 20.45], [-7.65, -9.78, 31.55], [-5.51, -9.08, 31.77], [-5.51, -9.08, 29.42], [-7.65, -9.78, 29.48], [-7.65, -9.78, 27.22], [-5.51, -9.08, 27.22], [-5.52, -9.07, 24.92], [-7.65, -9.78, 24.99], [-7.67, -9.77, 22.75], [-5.52, -9.08, 22.7], [-5.54, -9.1, 20.6], [-7.67, -9.78, 20.46]], "relaxed_positions_A": [[-6.12, -1.29, 6.63], [-4.37, -4.43, 7.2], [-4.37, -1.95, 8.58], [-6.12, -6.0, 8.78], [-6.12, -3.53, 10.13], [-4.37, -0.33, 10.73], [-4.39, -2.87, 13.74], [-9.61, -12.4, 14.36], [-6.19, -2.24, 15.69], [-4.28, -4.54, 15.85], [-4.35, -0.69, 17.22], [-6.15, -4.01, 17.7], [-2.62, -1.29, 6.63], [-7.87, -4.43, 7.2], [-0.87, -1.95, 8.58], [-2.62, -6.0, 8.78], [-2.62, -3.53, 10.13], [-0.87, -0.33, 10.73], [-0.88, -2.9, 13.7], [-6.11, -12.42, 14.23], [-2.59, -2.22, 15.66], [-7.97, -4.56, 15.82], [-0.9, -0.66, 17.29], [-2.61, -3.82, 17.76], [-6.12, -7.62, 6.63], [-4.37, -10.76, 7.2], [-4.37, -8.29, 8.58], [-6.12, -12.33, 8.78], [-6.12, -9.86, 10.13], [-4.37, -6.66, 10.73], [-4.41, -9.25, 13.69], [-6.12, -6.07, 14.3], [-6.09, -8.53, 15.68], [-4.48, -10.87, 15.85], [-4.32, -6.96, 17.25], [-6.06, -10.09, 17.82], [-2.62, -7.62, 6.63], [-7.87, -10.76, 7.2], [-7.87, -8.29, 8.58], [-9.62, -12.33, 8.78], [-9.62, -9.86, 10.13], [-7.87, -6.66, 10.73], [-7.87, -9.24, 13.76], [-2.65, -6.12, 14.24], [-2.7, -8.59, 15.66], [-7.7, -10.87, 15.88], [-7.92, -7.05, 17.24], [-9.61, -10.3, 17.68], [-9.19, -12.62, 31.6], [-7.05, -11.92, 31.82], [-7.05, -11.92, 29.47], [-9.19, -12.62, 29.52], [-9.19, -12.62, 27.27], [-7.05, -11.92, 27.27], [-7.05, -11.92, 24.98], [-9.19, -12.62, 25.05], [-9.2, -12.62, 22.8], [-7.05, -11.92, 22.76], [-7.06, -11.95, 20.67], [-9.18, -12.63, 20.51], [-7.24, -2.77, 31.6], [-5.11, -2.07, 31.82], [-5.11, -2.07, 29.47], [-7.24, -2.78, 29.52], [-7.24, -2.78, 27.27], [-5.11, -2.07, 27.27], [-5.11, -2.07, 24.98], [-7.24, -2.77, 25.05], [-7.25, -2.78, 22.79], [-5.11, -2.07, 22.75], [-5.1, -2.05, 20.66], [-7.24, -2.77, 20.52], [-2.97, -1.37, 31.6], [-0.83, -0.67, 31.82], [-0.83, -0.66, 29.47], [-2.97, -1.37, 29.52], [-2.97, -1.37, 27.27], [-0.83, -0.66, 27.27], [-0.83, -0.67, 24.99], [-2.97, -1.37, 25.05], [-2.95, -1.38, 22.8], [-0.83, -0.67, 22.75], [-0.83, -0.67, 20.6], [-2.97, -1.37, 20.52], [-1.8, -5.59, 31.6], [-6.66, -4.89, 31.82], [-6.66, -4.88, 29.47], [-1.8, -5.59, 29.52], [-1.8, -5.59, 27.27], [-6.66, -4.89, 27.27], [-6.67, -4.89, 24.98], [-1.81, -5.59, 25.04], [-1.8, -5.59, 22.78], [-6.66, -4.89, 22.76], [-6.63, -4.85, 20.64], [-1.8, -5.59, 20.51], [-4.52, -4.18, 31.6], [-2.39, -3.48, 31.82], [-2.39, -3.48, 29.47], [-4.52, -4.18, 29.52], [-4.52, -4.18, 27.27], [-2.39, -3.48, 27.27], [-2.39, -3.48, 24.99], [-4.53, -4.18, 25.05], [-4.52, -4.19, 22.8], [-2.39, -3.48, 22.78], [-2.4, -3.5, 20.64], [-4.52, -4.19, 20.53], [-3.36, -8.4, 31.6], [-8.21, -7.7, 31.82], [-8.22, -7.7, 29.47], [-3.36, -8.4, 29.52], [-3.36, -8.4, 27.27], [-8.21, -7.7, 27.27], [-8.22, -7.7, 24.98], [-3.36, -8.4, 25.04], [-3.36, -8.41, 22.79], [-8.22, -7.69, 22.74], [-8.19, -7.66, 20.61], [-3.36, -8.4, 20.51], [-6.08, -7.0, 31.6], [-3.94, -6.29, 31.82], [-3.94, -6.29, 29.47], [-6.08, -7.0, 29.52], [-6.08, -7.0, 27.27], [-3.94, -6.29, 27.27], [-3.95, -6.29, 24.98], [-6.08, -7.0, 25.04], [-6.08, -7.0, 22.79], [-3.94, -6.3, 22.74], [-3.96, -6.34, 20.62], [-6.08, -7.0, 20.49], [-4.91, -11.22, 31.6], [-9.77, -10.51, 31.82], [-9.77, -10.51, 29.47], [-4.91, -11.22, 29.52], [-4.91, -11.22, 27.27], [-9.77, -10.51, 27.27], [-9.77, -10.51, 24.99], [-4.91, -11.22, 25.05], [-4.9, -11.22, 22.8], [-9.77, -10.51, 22.78], [-9.75, -10.5, 20.63], [-4.91, -11.23, 20.53], [-7.63, -9.81, 31.6], [-5.49, -9.11, 31.82], [-5.5, -9.11, 29.47], [-7.63, -9.81, 29.52], [-7.63, -9.81, 27.27], [-5.49, -9.11, 27.27], [-5.49, -9.1, 24.98], [-7.63, -9.81, 25.05], [-7.64, -9.8, 22.8], [-5.5, -9.11, 22.77], [-5.52, -9.14, 20.65], [-7.64, -9.81, 20.54]], "largest_force_eV_per_A": 0.07}, "notes_on_the_results": {"warnings": ["MoTe₂ has few states at its Fermi level, which its faces, strain or doping can therefore move, and it's calculated without spin–orbit coupling."]}, "run_times": ["structure search with the learned potential PET-MAD and D3 (156 atoms): 131 s on 16 vCPUs (AMD EPYC).", "r²SCAN+rVV10 relaxation of a slab in our DFT code, 5 runs (48 to 156 atoms): 67 to 1,103 s each on 16 vCPUs (AMD EPYC, Intel Xeon).", "r²SCAN+rVV10 single point of a slab in our DFT code, 3 runs (108 to 156 atoms): 201 to 720 s each on 60 vCPUs (Intel Xeon).", "r²SCAN+rVV10 single point of a slab in our DFT code, 2 runs (48 atoms): 127 to 284 s each on 16 vCPUs (AMD EPYC, Intel Xeon)."]}